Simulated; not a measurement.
{"series": "dissociative adsorption, as the cover of the other sites changes (reaction: SiH₄(g) → SiH₃* + H*; crystal: Si; face: (001)-2×1 with rebonded SB steps; at two neighbouring rebonded atoms at a step's foot (bare Si and bare Si))", "what_changes": "the cover of the other sites", "about": "These values are gathered from the members' own records, and the series may have further members that aren't given here. A pair of members is compared in the methods that have both. The methods disagree on it if two put it in opposite orders, each by more than any stated margin, and it's otherwise too close to tell if one is within that margin. Signs are counted likewise. A percentage is null where the mean size is within the margin. Agreement between methods doesn't show that they're right.", "quantities": [{"quantity": "the barrier from the lowest earlier minimum on the surface to the saddle, in eV", "methods_and_checks": ["Plane-wave PAW DFT on slabs in the DFT code, with no zero-point terms. A learned potential proposed the structures, r²SCAN+rVV10 converged them, and any other method is a single point on those. This sort of step missed our check against measurements. Against 3 measured activation energies of hydrides' and HCl's sticking on Si(001) and Ge(001), with zero-point terms added and the lowest of our mechanisms for each, r²SCAN+rVV10 was off by 0.33 eV on average (98% of their mean size), and too low in each. On the same structures the error was 0.26 eV (77%) in HSE06-D3(BJ), 0.21 eV (62%) in rev-vdW-DF2, 0.19 eV (57%) in RPBE. An apparent activation energy of sticking is only a rough measure of the saddle's energy from the gas. RPBE has no dispersion term, so can put a state that dispersion binds, as it does a large adsorbed molecule, far too high. The methods' agreement is therefore also counted without it."], "members": [{"member": "H", "r²SCAN+rVV10": 0.12, "HSE06-D3(BJ)": 0.08, "rev-vdW-DF2": -0.06, "RPBE": -0.02}, {"member": "none", "note": "Its own record lists a doubt.", "r²SCAN+rVV10": 0.15, "HSE06-D3(BJ)": 0.18, "rev-vdW-DF2": 0.18, "RPBE": 0.1}], "agreement": {"margin": 0.03, "all methods but RPBE": {"on_each_member's_sign": {"agree": 1, "disagree": 1}, "on_each_pair's_order": {"agree": 0, "disagree": 0, "too_close_to_tell": 1}}, "all methods": {"on_each_member's_sign": {"agree": 1, "disagree": 1}, "on_each_pair's_order": {"agree": 0, "disagree": 0, "too_close_to_tell": 1}}, "HSE06-D3(BJ) against r²SCAN+rVV10": {"on_each_member's_sign": {"agree": 2, "disagree": 0}, "on_each_pair's_order": {"agree": 0, "disagree": 0, "too_close_to_tell": 1}, "mean_difference": -0.005, "mean_absolute_difference_as_percent_of_the_mean_size": 25.9, "mean_absolute_difference_in_changes_between_members_as_percent_of_their_mean_size": null}, "rev-vdW-DF2 against r²SCAN+rVV10": {"on_each_member's_sign": {"agree": 1, "disagree": 1}, "on_each_pair's_order": {"agree": 0, "disagree": 0, "too_close_to_tell": 1}, "mean_difference": -0.075, "mean_absolute_difference_as_percent_of_the_mean_size": 77.8, "mean_absolute_difference_in_changes_between_members_as_percent_of_their_mean_size": null}, "RPBE against r²SCAN+rVV10": {"on_each_member's_sign": {"agree": 1, "disagree": 0, "too_close_to_tell": 1}, "on_each_pair's_order": {"agree": 0, "disagree": 0, "too_close_to_tell": 1}, "mean_difference": -0.095, "mean_absolute_difference_as_percent_of_the_mean_size": 70.4, "mean_absolute_difference_in_changes_between_members_as_percent_of_their_mean_size": null}}}, {"quantity": "the largest rise on the whole way from the reactants to the products, any desorption included, in eV", "methods_and_checks": ["Plane-wave PAW DFT on slabs in the DFT code, with no zero-point terms. A learned potential proposed the structures, r²SCAN+rVV10 converged them, and any other method is a single point on those. This sort of step missed our check against measurements. Against 3 measured activation energies of hydrides' and HCl's sticking on Si(001) and Ge(001), with zero-point terms added and the lowest of our mechanisms for each, r²SCAN+rVV10 was off by 0.33 eV on average (98% of their mean size), and too low in each. On the same structures the error was 0.26 eV (77%) in HSE06-D3(BJ), 0.21 eV (62%) in rev-vdW-DF2, 0.19 eV (57%) in RPBE. An apparent activation energy of sticking is only a rough measure of the saddle's energy from the gas. RPBE has no dispersion term, so can put a state that dispersion binds, as it does a large adsorbed molecule, far too high. The methods' agreement is therefore also counted without it."], "members": [{"member": "H", "r²SCAN+rVV10": 0.12, "HSE06-D3(BJ)": 0.08, "rev-vdW-DF2": 0.0, "RPBE": 0.11}, {"member": "none", "note": "Its own record lists a doubt.", "r²SCAN+rVV10": 0.15, "HSE06-D3(BJ)": 0.18, "rev-vdW-DF2": 0.18, "RPBE": 0.1}], "agreement": {"margin": 0.03, "all methods but RPBE": {"on_each_member's_sign": {"agree": 1, "disagree": 0, "too_close_to_tell": 1}, "on_each_pair's_order": {"agree": 0, "disagree": 0, "too_close_to_tell": 1}}, "all methods": {"on_each_member's_sign": {"agree": 1, "disagree": 0, "too_close_to_tell": 1}, "on_each_pair's_order": {"agree": 0, "disagree": 0, "too_close_to_tell": 1}}, "HSE06-D3(BJ) against r²SCAN+rVV10": {"on_each_member's_sign": {"agree": 2, "disagree": 0}, "on_each_pair's_order": {"agree": 0, "disagree": 0, "too_close_to_tell": 1}, "mean_difference": -0.005, "mean_absolute_difference_as_percent_of_the_mean_size": 25.9, "mean_absolute_difference_in_changes_between_members_as_percent_of_their_mean_size": null}, "rev-vdW-DF2 against r²SCAN+rVV10": {"on_each_member's_sign": {"agree": 1, "disagree": 0, "too_close_to_tell": 1}, "on_each_pair's_order": {"agree": 0, "disagree": 0, "too_close_to_tell": 1}, "mean_difference": -0.045, "mean_absolute_difference_as_percent_of_the_mean_size": 55.6, "mean_absolute_difference_in_changes_between_members_as_percent_of_their_mean_size": null}, "RPBE against r²SCAN+rVV10": {"on_each_member's_sign": {"agree": 2, "disagree": 0}, "on_each_pair's_order": {"agree": 0, "disagree": 0, "too_close_to_tell": 1}, "mean_difference": -0.03, "mean_absolute_difference_as_percent_of_the_mean_size": 22.2, "mean_absolute_difference_in_changes_between_members_as_percent_of_their_mean_size": null}}}, {"quantity": "the saddle's energy from the gas, in eV", "methods_and_checks": ["Plane-wave PAW DFT on slabs in the DFT code, with no zero-point terms. A learned potential proposed the structures, r²SCAN+rVV10 converged them, and any other method is a single point on those. This sort of step missed our check against measurements. Against 3 measured activation energies of hydrides' and HCl's sticking on Si(001) and Ge(001), with zero-point terms added and the lowest of our mechanisms for each, r²SCAN+rVV10 was off by 0.33 eV on average (98% of their mean size), and too low in each. On the same structures the error was 0.26 eV (77%) in HSE06-D3(BJ), 0.21 eV (62%) in rev-vdW-DF2, 0.19 eV (57%) in RPBE. An apparent activation energy of sticking is only a rough measure of the saddle's energy from the gas. RPBE has no dispersion term, so can put a state that dispersion binds, as it does a large adsorbed molecule, far too high. The methods' agreement is therefore also counted without it."], "members": [{"member": "H", "r²SCAN+rVV10": -0.09, "HSE06-D3(BJ)": -0.23, "rev-vdW-DF2": -0.29, "RPBE": 0.09}, {"member": "none", "note": "Its own record lists a doubt.", "r²SCAN+rVV10": -0.29, "HSE06-D3(BJ)": -0.37, "rev-vdW-DF2": -0.23, "RPBE": 0.13}], "agreement": {"margin": 0.03, "all methods but RPBE": {"on_each_member's_sign": {"agree": 2, "disagree": 0}, "on_each_pair's_order": {"agree": 0, "disagree": 1}}, "all methods": {"on_each_member's_sign": {"agree": 0, "disagree": 2}, "on_each_pair's_order": {"agree": 0, "disagree": 1}}, "HSE06-D3(BJ) against r²SCAN+rVV10": {"on_each_member's_sign": {"agree": 2, "disagree": 0}, "on_each_pair's_order": {"agree": 1, "disagree": 0}, "mean_difference": -0.11, "mean_absolute_difference_as_percent_of_the_mean_size": 57.9, "mean_absolute_difference_in_changes_between_members_as_percent_of_their_mean_size": 30.0}, "rev-vdW-DF2 against r²SCAN+rVV10": {"on_each_member's_sign": {"agree": 2, "disagree": 0}, "on_each_pair's_order": {"agree": 0, "disagree": 1}, "mean_difference": -0.07, "mean_absolute_difference_as_percent_of_the_mean_size": 68.4, "mean_absolute_difference_in_changes_between_members_as_percent_of_their_mean_size": 130.0}, "RPBE against r²SCAN+rVV10": {"on_each_member's_sign": {"agree": 0, "disagree": 2}, "on_each_pair's_order": {"agree": 0, "disagree": 1}, "mean_difference": 0.3, "mean_absolute_difference_as_percent_of_the_mean_size": 157.9, "mean_absolute_difference_in_changes_between_members_as_percent_of_their_mean_size": 120.0}}}, {"quantity": "the adsorption energy, in eV", "methods_and_checks": ["Plane-wave PAW DFT on slabs in the DFT code, with no zero-point terms. A learned potential proposed the structures, r²SCAN+rVV10 converged them, and any other method is a single point on those. This sort of step missed our check against measurements. Against 3 measured activation energies of hydrides' and HCl's sticking on Si(001) and Ge(001), with zero-point terms added and the lowest of our mechanisms for each, r²SCAN+rVV10 was off by 0.33 eV on average (98% of their mean size), and too low in each. On the same structures the error was 0.26 eV (77%) in HSE06-D3(BJ), 0.21 eV (62%) in rev-vdW-DF2, 0.19 eV (57%) in RPBE. An apparent activation energy of sticking is only a rough measure of the saddle's energy from the gas. RPBE has no dispersion term, so can put a state that dispersion binds, as it does a large adsorbed molecule, far too high. The methods' agreement is therefore also counted without it."], "members": [{"member": "H", "r²SCAN+rVV10": -0.21, "HSE06-D3(BJ)": -0.31, "rev-vdW-DF2": -0.23, "RPBE": 0.11}, {"member": "none", "note": "Its own record lists a doubt.", "r²SCAN+rVV10": -0.44, "HSE06-D3(BJ)": -0.55, "rev-vdW-DF2": -0.41, "RPBE": 0.03}], "agreement": {"margin": 0.03, "all methods but RPBE": {"on_each_member's_sign": {"agree": 2, "disagree": 0}, "on_each_pair's_order": {"agree": 1, "disagree": 0}}, "all methods": {"on_each_member's_sign": {"agree": 0, "disagree": 1, "too_close_to_tell": 1}, "on_each_pair's_order": {"agree": 1, "disagree": 0}}, "HSE06-D3(BJ) against r²SCAN+rVV10": {"on_each_member's_sign": {"agree": 2, "disagree": 0}, "on_each_pair's_order": {"agree": 1, "disagree": 0}, "mean_difference": -0.105, "mean_absolute_difference_as_percent_of_the_mean_size": 32.3, "mean_absolute_difference_in_changes_between_members_as_percent_of_their_mean_size": 4.3}, "rev-vdW-DF2 against r²SCAN+rVV10": {"on_each_member's_sign": {"agree": 2, "disagree": 0}, "on_each_pair's_order": {"agree": 1, "disagree": 0}, "mean_difference": 0.005, "mean_absolute_difference_as_percent_of_the_mean_size": 7.7, "mean_absolute_difference_in_changes_between_members_as_percent_of_their_mean_size": 21.7}, "RPBE against r²SCAN+rVV10": {"on_each_member's_sign": {"agree": 0, "disagree": 1, "too_close_to_tell": 1}, "on_each_pair's_order": {"agree": 1, "disagree": 0}, "mean_difference": 0.395, "mean_absolute_difference_as_percent_of_the_mean_size": 121.5, "mean_absolute_difference_in_changes_between_members_as_percent_of_their_mean_size": 65.2}}}, {"quantity": "the reaction energy, in eV", "methods_and_checks": ["Plane-wave PAW DFT on slabs in the DFT code, with no zero-point terms. A learned potential proposed the structures, r²SCAN+rVV10 converged them, and any other method is a single point on those. This sort of step missed our check against measurements. Against 3 measured activation energies of hydrides' and HCl's sticking on Si(001) and Ge(001), with zero-point terms added and the lowest of our mechanisms for each, r²SCAN+rVV10 was off by 0.33 eV on average (98% of their mean size), and too low in each. On the same structures the error was 0.26 eV (77%) in HSE06-D3(BJ), 0.21 eV (62%) in rev-vdW-DF2, 0.19 eV (57%) in RPBE. An apparent activation energy of sticking is only a rough measure of the saddle's energy from the gas. RPBE has no dispersion term, so can put a state that dispersion binds, as it does a large adsorbed molecule, far too high. The methods' agreement is therefore also counted without it."], "members": [{"member": "H", "r²SCAN+rVV10": -2.49, "HSE06-D3(BJ)": -2.62, "rev-vdW-DF2": -2.47, "RPBE": -2.1}, {"member": "none", "note": "Its own record lists a doubt.", "r²SCAN+rVV10": -2.44, "HSE06-D3(BJ)": -2.49, "rev-vdW-DF2": -2.14, "RPBE": -1.8}], "agreement": {"margin": 0.03, "all methods but RPBE": {"on_each_member's_sign": {"agree": 2, "disagree": 0}, "on_each_pair's_order": {"agree": 1, "disagree": 0}}, "all methods": {"on_each_member's_sign": {"agree": 2, "disagree": 0}, "on_each_pair's_order": {"agree": 1, "disagree": 0}}, "HSE06-D3(BJ) against r²SCAN+rVV10": {"on_each_member's_sign": {"agree": 2, "disagree": 0}, "on_each_pair's_order": {"agree": 1, "disagree": 0}, "mean_difference": -0.09, "mean_absolute_difference_as_percent_of_the_mean_size": 3.7, "mean_absolute_difference_in_changes_between_members_as_percent_of_their_mean_size": 160.0}, "rev-vdW-DF2 against r²SCAN+rVV10": {"on_each_member's_sign": {"agree": 2, "disagree": 0}, "on_each_pair's_order": {"agree": 1, "disagree": 0}, "mean_difference": 0.16, "mean_absolute_difference_as_percent_of_the_mean_size": 6.5, "mean_absolute_difference_in_changes_between_members_as_percent_of_their_mean_size": 560.0}, "RPBE against r²SCAN+rVV10": {"on_each_member's_sign": {"agree": 2, "disagree": 0}, "on_each_pair's_order": {"agree": 1, "disagree": 0}, "mean_difference": 0.515, "mean_absolute_difference_as_percent_of_the_mean_size": 20.9, "mean_absolute_difference_in_changes_between_members_as_percent_of_their_mean_size": 500.0}}}]}